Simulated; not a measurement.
{"formula": "Zn4SeS3", "space_group": "P-43m", "property": "thermal expansion", "method": {"name": "the quasi-harmonic approximation to first order (Grüneisen's relation), by finite displacements in r²SCAN", "program": "The DFT code for the forces and stresses, with our own scripts for the phonons and their sums", "known_error": "In our test of r²SCAN on 31 insulators without moments, mostly simple and all bonded in three dimensions, the mean coefficient near 300 K was typically 9% from the measured one, and nine in ten were within 20%."}, "notes": ["The phonons are frozen waves at 5 special wavevectors, in supercells of up to 32 atoms, with the crystal pulled and pushed by up to 0.8%.", "The modes and the stiffness are kept as at 0 K, so above 300 K a real crystal's coefficient usually rises further than these do.", "The full quasi-harmonic approximation, which lets the crystal soften as it swells and here, as a simplification, takes each frequency as a straight line in the strain, tends to overshoot in insulators.", "The listed modes are at the volume of 0 K, and their Grüneisen parameters are for pressure from all sides. A single mode's is less sure than a group's, above all at a low frequency.", "Left out are defects, melting and other changes of phase, and any anharmonicity beyond the modes' shift with strain.", "A mean coefficient is over the directions, and at one temperature unless a range is named. The bulk moduli are Reuss's bound. Those at 0 and 300 K are the static lattice's at those temperatures' volumes, so they have only the softening that comes from swelling. The modes are grouped by frequency, and their Grüneisen parameters are weighted by heat capacity. Those, the thermal pressures and any compliances are at the volume of 0 K with zero-point motion, and the mean coefficient is the thermal pressure over three times the modulus there.", "Wavevectors q are in the reciprocal axes of the conventional cell.", "The remaining notes are on the crystal's structure and ground state.", "The gap in r²SCAN is typically 20 to 30% too narrow, by our tests."], "values": {"mean_linear_expansion_at_300_K_1e-6_per_K": 7.5, "mean_linear_expansion_by_temperature_1e-6_per_K": {"100 K": 2.9, "200 K": 6.4, "300 K": 7.5, "400 K": 8.0, "500 K": 8.2, "700 K": 8.4, "1000 K": 8.5, "1300 K": 8.6}, "mean_linear_expansion_from_300_to_1000_K_1e-6_per_K": 8.3, "fully_quasi_harmonic_expansion_at_300_K_1e-6_per_K": 7.8, "mean_gruneisen_parameter_at_300_K": 0.89, "mean_frequency_by_third_of_the_modes_cm-1": {"lowest": 84, "middle": 203, "highest": 304}, "gruneisen_parameter_by_third_of_the_modes": {"lowest": -0.1, "middle": 1.4, "highest": 1.6}, "part_of_mean_expansion_by_third_of_the_modes_1e-6_per_K": {"lowest": -0.4, "middle": 3.8, "highest": 4.0}, "thermal_pressure_at_300_K_MPa_per_K": 1.7, "zero_point_swelling_percent_of_volume": 0.5, "volume_at_300_K_Å3_per_atom": 20.52, "density_at_300_K_g_per_cm3": 4.42, "static_bulk_modulus_GPa": 75, "bulk_modulus_at_0_K_GPa": 74, "bulk_modulus_at_300_K_GPa": 73, "heat_capacity_at_constant_pressure_at_300_K_J_per_K_mol_atoms": 23.0, "specific_heat_at_300_K_J_per_g_K": 0.421, "calculated_wavevectors": [{"at": "q = (1/4, 0, 0)", "percent_of_zone": 12.5, "modes_as_cm-1_and_gruneisen_parameter": [[46, 0.0], [46, 0.0], [71, 1.2], [84, -0.6], [84, -0.6], [94, -0.1], [94, -0.1], [98, -0.3], [103, -0.1], [185, 1.18], [197, 1.18], [200, 1.07], [218, 1.65], [218, 1.65], [234, 1.58], [278, 1.8], [278, 1.8], [295, 1.65], [295, 1.65], [301, 1.74], [314, 1.45], [315, 1.56], [315, 1.56], [329, 1.15]]}, {"at": "q = (1/4, 1/4, 0)", "percent_of_zone": 25.0, "modes_as_cm-1_and_gruneisen_parameter": [[44, -0.5], [64, 0.2], [85, -0.6], [87, -0.2], [92, 0.0], [94, 0.0], [97, -0.1], [105, 0.8], [112, 0.4], [180, 1.21], [181, 1.13], [192, 1.14], [219, 1.64], [222, 1.64], [230, 1.58], [278, 1.89], [282, 1.76], [293, 1.65], [296, 1.71], [297, 1.55], [313, 1.55], [315, 1.53], [320, 1.42], [328, 1.29]]}, {"at": "q = (1/2, 1/4, 0)", "percent_of_zone": 25.0, "modes_as_cm-1_and_gruneisen_parameter": [[71, -0.3], [71, -0.3], [86, 0.1], [86, 0.1], [90, -0.1], [91, 0.1], [108, 0.2], [115, 0.3], [141, 1.1], [150, 1.2], [179, 1.2], [182, 1.15], [220, 1.64], [221, 1.62], [230, 1.62], [282, 1.95], [286, 1.65], [289, 1.78], [291, 1.51], [298, 1.6], [312, 1.54], [315, 1.51], [325, 1.45], [327, 1.32]]}, {"at": "q = (1/2, 1/4, 1/4)", "percent_of_zone": 25.0, "modes_as_cm-1_and_gruneisen_parameter": [[67, -0.8], [74, -0.4], [76, -0.3], [80, 0.1], [85, -0.3], [85, -0.3], [101, 0.1], [107, 0.3], [157, 1.1], [164, 1.1], [179, 1.1], [182, 1.07], [220, 1.7], [224, 1.59], [228, 1.62], [282, 1.89], [284, 1.91], [287, 1.74], [288, 1.6], [295, 1.57], [311, 1.51], [315, 1.61], [319, 1.29], [328, 1.43]]}, {"at": "q = (1/2, 1/2, 1/4)", "percent_of_zone": 12.5, "modes_as_cm-1_and_gruneisen_parameter": [[68, -0.9], [68, -0.9], [74, -0.8], [74, -0.6], [82, -0.1], [88, 0.0], [88, 0.0], [90, 0.0], [175, 0.95], [175, 1.05], [175, 1.05], [184, 0.96], [223, 1.69], [224, 1.64], [224, 1.64], [278, 2.02], [282, 1.81], [288, 1.66], [288, 1.66], [289, 1.79], [310, 1.51], [310, 1.51], [317, 1.41], [329, 1.42]]}]}, "structure": {"cell": {"a": 5.459}, "sites": [["Zn", "4e", 0.2563, 0.2563, 0.2563], ["Se", "1a", 0, 0, 0], ["S", "3c", 0, 0.5, 0.5]], "relaxed_in": "r²SCAN", "starting_structure": "an ordered model of a disordered alloy, made by putting other elements into a structure from the Materials Project or the Crystallography Open Database and relaxing it with the learned potential PET-OMat"}, "ground_state": {"method": "r²SCAN", "program": "dft", "energy_above_hull_meV_per_atom": 8, "magnetic_order": "none"}, "notes_on_the_results": {"notes": ["As a check, a set that samples the zone more coarsely (2 special wavevectors, in supercells of up to 32 atoms) gives a mean coefficient of 7.5 × 10⁻⁶/K and a mean Grüneisen parameter of 0.89. Both sets were chosen by the learned potentials PET-OMAD and PET-MAD, which give 6.9 and 7.8 × 10⁻⁶/K for the mean coefficient, on structures that the potentials relaxed and DFT didn't.", "In the coarser set of wavevectors, the Grüneisen parameters of the groups of modes differ by up to 0.01, and their mean frequencies by up to 1%.", "Modes with a negative Grüneisen parameter cancel 8% of what the rest adds to the mean coefficient. In the coarser set that share is 8%.", "In DFT the crystal has no imaginary mode at the wavevectors that were calculated for these numbers, near the volume that zero-point motion gives it. It is stable throughout the zone in the learned potentials PET-OMAD, PET-MAD and PET-OMat, on structures that the potentials relaxed and DFT didn't.", "A separate calculation of its harmonic spectrum, by frozen waves, found no imaginary mode at its own wavevectors."]}, "run_times": {"this_property": ["The learned potential PET-OMAD, relaxation, and quasi-harmonic phonons in supercells (8-atom unit cell): 72 s on 4 vCPUs (AMD EPYC).", "The learned potential PET-MAD, relaxation, and quasi-harmonic phonons in supercells (8-atom unit cell): 86 s on 4 vCPUs (AMD EPYC).", "The learned potential PET-OMat, relaxation, and quasi-harmonic phonons in supercells (8-atom unit cell): 47 s on 4 vCPUs (AMD EPYC).", "r²SCAN single point, 8 runs (8 atoms, 128 k-points): 5 to 8 s each on 4 vCPUs (AMD EPYC), summing to 59 s.", "r²SCAN single point, 56 runs (32 atoms): from 17 s (32 k-points) to 40 s (48 k-points) on 16 vCPUs (AMD EPYC), summing to 26 min.", "Together these used 7.2 vCPU-hours."]}}